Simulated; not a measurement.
{"formula": "La2SnN", "space_group": "Cccm", "property": "Bader charges", "method": {"name": "r²SCAN+rVV10, with Bader's analysis of the density", "program": "our DFT code", "known_error": "In our tests on over 100 crystals, our DFT code's and VASP's mean charges of an element differed by 0.01 e in the median, and by about 0.3 e at most, in perchlorates, where our DFT code's match a calculation with all the electrons."}, "notes": ["A Bader charge is not an oxidation state: in a salt it's usually smaller, and in an alloy it also counts how the atoms share the space.", "Our own script averages the atoms' charges, and gives any maximum of the density on a bond between two like atoms of a non-metal or metalloid to those atoms.", "Electrons between the atoms, as in an electride, count as an atom's unless the density has a maximum there.", "The values leave out spin–orbit coupling."], "values": {"mean_charges_e": {"La": 1.53, "Sn": -1.35, "N": -1.71}, "mean_basin_volumes_Å3": {"La": 26.6, "Sn": 44.0, "N": 17.1}}, "structure": {"cell": {"a": 5.403, "b": 14.114, "c": 5.989}, "sites": [["La", "8l", 0.207, 0.9007, 0], ["Sn", "4e", 0.25, 0.25, 0], ["N", "4a", 0, 0, 0.25]], "relaxed_in": "r²SCAN+rVV10", "starting_structure": "a calculated one from the Alexandria database"}, "ground_state": {"method": "r²SCAN+rVV10", "program": "our DFT code", "energy_above_hull_meV_per_atom": 136, "magnetic_order": "none"}, "run_times": {"this_property": ["Our DFT code, r²SCAN+rVV10 single point with Bader charges (8 atoms, 420 k-points): 13 s on 16 vCPUs (Intel Xeon)."]}}